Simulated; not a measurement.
{"formula": "TlPbSnBr6", "space_group": "P-31c", "property": "electric field gradients and quadrupole couplings", "method": {"name": "r²SCAN+rVV10", "program": "dft", "known_error": "In our tests on 74 crystals, none a known magnet or with a U, 83 quadrupole couplings lay typically 10% from the measured ones, but small ones can be far off, and in four salts with nearly degenerate d orbitals Fe's Mössbauer splittings were mostly 1.6 to 3 times too large."}, "notes": ["The gradients are for atoms at rest. Vzz is the tensor's principal value of largest size. A coupling is the size of eQVzz/h, for the isotope's tabulated quadrupole moment Q (Stone, IAEA, INDC(NDS)-0833, 2021).", "Spin–orbit coupling is left out, which can move the gradients at and beside Tl, Pb and Sn. In our tests it moved some heavy elements' by next to nothing, and Bi's in Bi₂Se₃ by over half.", "We haven't compared a gradient at Tl and Pb with measurement, so the known error doesn't cover it.", "The gradients are those of the magnetic state, whose order, uneven filling of the orbitals or slight distortion can give a site a gradient or an asymmetry that the structure's symmetry forbids. Where it makes a site's atoms differ, the largest is given. An NQR line leaves out the hyperfine field of that order, which would split it.", "The remaining notes are on the crystal's structure and ground state.", "Without spin–orbit coupling, the gap in r²SCAN+rVV10 of a compound of Pb, Bi or Po can be far wider than the real one, as it is in PbTe and Bi₂Te₃.", "r²SCAN+rVV10 can choose the wrong magnetic order, or give one to a crystal that really has none."], "caution": "Some of these results are doubtful; see the notes after them.", "values": {"sites": {"Tl": {"Vzz_1e21_V_per_m2": 1.49, "asymmetry": 0.34}, "Pb": {"Vzz_1e21_V_per_m2": 3.77, "asymmetry": 0.01}, "Sn": {"Vzz_1e21_V_per_m2": -0.184, "asymmetry": 0.06}, "Br": {"Vzz_1e21_V_per_m2": 21.9, "asymmetry": 0.91, "Vzz_axis": "towards a neighbouring Sn", "isotope": "79Br", "quadrupole_coupling_size_MHz": 164, "highest_NQR_line_MHz": 92.4}}}, "structure": {"cell": {"a": 7.476, "c": 13.599}, "sites": [["Tl", "2b", 0, 0, 0], ["Pb", "2c", "1/3", "2/3", 0.25], ["Sn", "2d", "2/3", "1/3", 0.25], ["Br", "12i", 0.025, 0.3759, 0.6283]], "relaxed_in": "r²SCAN+rVV10", "starting_structure": "a calculated one from the Alexandria database"}, "ground_state": {"method": "r²SCAN+rVV10", "program": "dft", "energy_above_hull_meV_per_atom": 100, "magnetic_order": "antiferromagnetic"}, "notes_on_the_results": {"notes": ["By Löwdin's projections, Br's p orbital along the axis of Vzz holds 1.64 electrons, and the two across it 1.85 each on average. These counts move charge from anions to cations, so they compare only between sites with like neighbours, and to about 0.03 electron. In our tests such counts followed large changes of a gradient, but not always those of about 10%.", "Where the asymmetry is near 1, Vzz's sign and axis say little.", "The remaining notes are on the crystal's structure and ground state.", "The ground state's band edges weren't searched for again with spin–orbit coupling, so its gap with that may be too wide."]}, "run_times": {"this_property": ["r²SCAN+rVV10 single point with electric field gradients (36 atoms, 96 k-points, spin-polarised): 2.4 min on 16 vCPUs (Intel Xeon).", "r²SCAN+rVV10 single point (36 atoms, 96 k-points, spin-polarised): 4.3 min on 16 vCPUs (Intel Xeon).", "Together these used 1.8 vCPU-hours."]}}